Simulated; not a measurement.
{"material": "amorphous SiO₂/largely crystalline HfO₂ with an oxide layer of 75% Zr and 25% Y", "family": "dipole layers between amorphous silica and largely crystalline hafnia", "design": {"dopant": "Y", "codopant": "Zr", "share": 75}, "added_cations_1e14_per_cm2": {"Y": 1.81, "Zr": 5.44}, "method": "Learned potentials made this structure. NEP89 quenched the two films, and PET-MAD relaxed them, and then, with every mass set to 25 u, melted the middle of the stack at 5000 K, held it at 3200 K for 4.5 ps, cooled it to 1400 K in 9 ps and then to 100 K, and relaxed it. r²SCAN at 500 eV (PAW, Γ point, dipole correction) then relaxed it for up to 12 steps, towards 0.12 eV/Å. Atoms tagged 0 stayed where the potentials put them, and those tagged 2 moved as one body. The undoped stacks' and crystalline oxides' values were calculated beforehand in the DFT code, with the same PAW files. A threshold shift is the vacuum step of a blank, which is the same stack with a layer of HfO₂, less this stack's.", "check_against_measurements": "This method missed its check: for six elements, differences between mean shifts were 0.32 V off, where 0.25 was allowed and predicting no change gives 0.44. That supports a large change's direction, and not its size. The other quantities are unchecked. Measured with Y alone, in other stacks: −0.14 V for 0.1 nm of its oxide, and −0.22 V for 0.7 nm (Zheng et al., IEEE Transactions on Electron Devices, 2022). No measured shift was compared for Zr.", "limits": "There is no silicon channel, gate metal or fixed charge, and the layer was put at the interface by hand. The potentials have no explicit long-range electrostatics. PET-MAD's energies favour large dipoles more than r²SCAN's do, so it probably exaggerates differences between layers. The slab's free faces can set its gap. The melt's height is fixed by an assumed volume for each oxide, which the added thickness mostly repeats.", "note": "This is one small glass. Its step scatters from glass to glass by 0.6 to 1.2 V, depending on the layer, so only the mean of many is a prediction. A state's shares are as the DFT code divides it among the atoms, and another division would give other shares.", "zero_of_the_shifts": "The blank only adds HfO₂ to HfO₂, which should shift nothing, yet its vacuum step lies 0.26 ± 0.05 V from that of the stack with no layer, for an unknown cause. So the zero of these shifts is unsure by about that much, and those from the blank were mostly more negative than the measured ones. This layer's mean shift is negative from the blank and positive from the stack with no layer, so the calculation doesn't show which way it moves a threshold.", "threshold_shift_of_all_cells_V": {"mean": -0.12, "standard_error": 0.061, "cells": 127, "mean_from_the_stack_with_no_layer": 0.141}, "r2SCAN": {"vacuum_step_hafnia_less_silica_eV": -0.478, "slab_gap_eV": 1.454, "highest_filled_state_shares": {"O": 0.95, "Si": 0.0, "Hf": 0.04, "Zr": 0.01, "Y": 0.0}, "lowest_empty_state_shares": {"O": 0.4, "Si": 0.6, "Hf": 0.0, "Zr": 0.0, "Y": 0.0}, "threshold_shift_V": -1.144, "largest_force_left_eV_per_angstrom": 0.12, "dopants": {"Y": {"effective_coordination_number": 5.42, "oxygen_bond_angstrom": 2.263, "share_of_its_oxygens_on_Si": 0.36, "share_of_its_oxygens_on_Hf": 0.27}, "Zr": {"effective_coordination_number": 5.36, "oxygen_bond_angstrom": 2.09, "share_of_its_oxygens_on_Si": 0.25, "share_of_its_oxygens_on_Hf": 0.46}}, "Si_O_Si_bridges": 43, "oxygens_on_one_Si": 8, "O_O_bonds": 0}, "structure_from_the_learned_potentials": {"cell_angstrom": [10.5, 10.5, 29.0], "elements": "O Si O Si O O O Si Si Si Si O O O O O O O Si O O O O O O O O Si Si O O O Si Si Si Si O O O O O Si O Si Si O O Si O O O Si Si Si O O Si O O O O O O O O O O Si Si O O Si O O O O Hf O Hf O Hf O O O O O O O Hf O O O O Hf O Hf Hf Hf Hf Hf O O O O O O O O Hf Hf O O O O O O O O Hf Hf O O Hf O Hf O O Hf O Hf O Hf O O Hf O Hf O Hf Hf O Hf O O O O Zr O O O Y Y O Zr O Zr O O O Zr Zr O O O O O Zr", "tags": "11100011011101111000110011011101001011001111000111100000000100000100000112211211111112122112122122112222121111211122211212222222211211212212112211111111111111111111111", "positions_angstrom": [[8.56, 5.995, 12.282], [2.869, 1.454, 11.927], [6.251, 2.893, 9.327], [8.991, 2.382, 6.276], [5.299, 9.043, 7.175], [9.316, 6.219, 5.19], [4.571, 6.952, 13.855], [8.372, 2.089, 11.761], [4.609, 7.704, 7.758], [1.923, 4.392, 11.615], [5.406, 3.062, 12.432], [2.818, 0.295, 13.058], [9.418, 9.768, 7.537], [1.143, 10.278, 14.899], [7.005, 5.454, 9.543], [5.928, 5.861, 16.441], [4.505, 5.11, 9.309], [3.86, 3.095, 8.063], [1.38, 1.75, 6.634], [6.755, 5.609, 5.182], [2.068, 2.87, 12.202], [4.794, 7.879, 9.325], [10.026, 8.776, 5.188], [5.055, 3.831, 5.923], [5.664, 4.342, 11.445], [8.122, 1.326, 10.306], [8.08, 2.36, 7.629], [4.945, 7.543, 10.839], [9.431, 5.066, 11.37], [2.181, 8.109, 13.58], [10.437, 7.407, 7.387], [6.887, 2.299, 12.511], [5.292, 5.45, 5.856], [2.692, 6.386, 6.206], [2.232, 0.234, 9.064], [8.342, 5.941, 8.815], [6.248, 7.329, 11.598], [9.572, 5.605, 9.79], [0.071, 2.704, 6.548], [8.96, 0.892, 5.571], [2.219, 4.362, 9.97], [2.412, 9.642, 14.169], [8.858, 3.54, 11.277], [3.205, 6.978, 12.988], [9.948, 10.167, 6.039], [8.339, 5.241, 7.374], [8.464, 3.611, 5.356], [7.315, 1.704, 8.922], [1.226, 9.462, 8.938], [3.523, 7.63, 11.5], [4.405, 1.993, 11.789], [4.161, 2.634, 6.541], [5.199, 0.071, 7.69], [8.218, 5.172, 5.756], [0.951, 0.298, 6.036], [2.693, 2.35, 5.869], [10.4, 7.28, 5.756], [2.547, 5.174, 7.3], [3.906, 0.121, 8.668], [2.79, 5.445, 12.551], [8.208, 7.57, 8.656], [5.4, 6.366, 7.222], [3.919, 6.022, 5.172], [6.625, 0.3, 8.397], [1.715, 1.569, 8.198], [2.32, 0.791, 10.586], [4.995, 1.237, 6.564], [9.597, 8.398, 8.387], [3.162, 4.442, 8.627], [3.12, 7.67, 7.1], [1.366, 6.71, 5.355], [5.867, 4.383, 9.828], [8.046, 2.708, 19.937], [1.791, 9.659, 23.823], [1.792, 6.161, 23.828], [2.683, 0.56, 17.804], [3.756, 4.287, 19.775], [1.789, 2.659, 23.824], [6.568, 9.72, 18.456], [0.141, 6.179, 20.101], [3.853, 0.876, 19.709], [2.583, 4.479, 17.883], [0.01, 2.694, 20.187], [5.334, 6.191, 20.172], [5.274, 2.636, 20.166], [4.196, 4.412, 21.814], [8.123, 9.61, 19.853], [9.446, 4.417, 21.813], [2.942, 7.91, 23.399], [5.318, 9.618, 20.092], [2.76, 6.082, 19.896], [9.449, 7.909, 21.814], [3.451, 6.257, 16.104], [2.938, 0.91, 23.396], [6.717, 0.912, 22.011], [1.333, 6.186, 18.425], [0.356, 9.659, 22.294], [5.607, 6.161, 22.298], [3.901, 7.856, 19.703], [9.175, 7.902, 19.682], [9.442, 0.916, 21.811], [1.471, 4.412, 22.009], [9.482, 9.663, 23.762], [9.48, 2.664, 23.764], [8.096, 6.152, 19.807], [9.484, 6.161, 23.77], [5.882, 2.821, 16.525], [0.499, 2.583, 15.911], [1.319, 9.627, 18.527], [9.278, 4.348, 19.671], [6.721, 4.413, 22.008], [0.19, 0.89, 18.179], [5.214, 0.95, 18.22], [5.187, 7.739, 18.149], [4.192, 0.911, 21.814], [7.043, 6.161, 23.827], [4.233, 9.662, 23.772], [9.127, 9.797, 15.531], [6.583, 2.637, 18.5], [8.188, 0.912, 23.396], [2.467, 7.918, 18.183], [4.233, 6.159, 23.767], [8.192, 7.91, 23.398], [1.476, 7.911, 22.008], [2.938, 4.409, 23.398], [7.04, 2.663, 23.825], [6.723, 7.91, 22.01], [5.603, 2.662, 22.298], [7.042, 9.66, 23.824], [9.275, 0.993, 19.666], [5.147, 4.409, 18.345], [5.604, 9.66, 22.299], [8.52, 2.06, 15.746], [0.11, 9.648, 20.162], [0.353, 2.662, 22.295], [7.822, 4.344, 17.998], [8.19, 4.412, 23.397], [1.467, 0.91, 22.007], [1.671, 2.457, 17.543], [0.355, 6.162, 22.298], [2.725, 2.551, 19.564], [6.519, 6.086, 18.456], [4.198, 7.917, 21.817], [4.23, 2.661, 23.766], [10.474, 7.964, 18.108], [9.654, 6.39, 15.824], [4.508, 0.739, 16.157], [3.29, 2.564, 16.288], [5.819, 9.588, 16.56], [6.944, 7.65, 14.914], [9.339, 4.251, 16.11], [6.753, 5.981, 13.422], [2.767, 9.662, 19.986], [4.994, 7.692, 15.852], [0.446, 4.925, 11.88], [4.249, 4.503, 16.417], [7.736, 7.902, 17.932], [9.248, 1.397, 12.936], [7.765, 4.364, 14.582], [6.87, 2.557, 14.803], [9.976, 0.947, 14.875], [3.618, 9.474, 15.274], [5.476, 1.082, 14.558], [5.21, 3.791, 13.861], [0.048, 4.516, 18.052], [7.714, 0.928, 18.226], [8.587, 7.968, 16.01]]}, "structure_after_r2SCAN": {"cell_angstrom": [10.5, 10.5, 29.0], "elements": "O Si O Si O O O Si Si Si Si O O O O O O O Si O O O O O O O O Si Si O O O Si Si Si Si O O O O O Si O Si Si O O Si O O O Si Si Si O O Si O O O O O O O O O O Si Si O O Si O O O O Hf O Hf O Hf O O O O O O O Hf O O O O Hf O Hf Hf Hf Hf Hf O O O O O O O O Hf Hf O O O O O O O O Hf Hf O O Hf O Hf O O Hf O Hf O Hf O O Hf O Hf O Hf Hf O Hf O O O O Zr O O O Y Y O Zr O Zr O O O Zr Zr O O O O O Zr", "tags": "11100011011101111000110011011101001011001111000111100000000100000100000112211211111112122112122122112222121111211122211212222222211211212212112211111111111111111111111", "positions_angstrom": [[8.597, 5.965, 12.262], [2.77, 1.295, 11.864], [6.24, 2.869, 9.315], [8.991, 2.382, 6.276], [5.299, 9.043, 7.175], [9.316, 6.219, 5.19], [4.58, 6.773, 13.642], [8.274, 2.021, 11.698], [4.609, 7.704, 7.758], [1.866, 4.197, 11.57], [5.272, 2.936, 12.333], [2.806, 0.106, 12.959], [9.418, 9.768, 7.537], [1.002, 9.951, 14.615], [7.004, 5.418, 9.53], [5.809, 5.478, 16.145], [4.503, 5.114, 9.316], [3.86, 3.095, 8.063], [1.38, 1.75, 6.634], [6.755, 5.609, 5.182], [1.914, 2.668, 12.146], [4.831, 7.91, 9.311], [10.026, 8.776, 5.188], [5.055, 3.831, 5.923], [5.61, 4.276, 11.44], [8.161, 1.284, 10.229], [8.08, 2.36, 7.629], [4.95, 7.37, 10.772], [9.405, 4.993, 11.343], [2.121, 7.862, 13.33], [10.437, 7.407, 7.387], [6.729, 2.143, 12.315], [5.292, 5.45, 5.856], [2.692, 6.386, 6.206], [2.2, 0.175, 9.004], [8.342, 5.941, 8.815], [6.259, 7.198, 11.529], [9.562, 5.554, 9.774], [0.071, 2.704, 6.548], [8.96, 0.892, 5.571], [2.212, 4.252, 9.942], [2.33, 9.374, 13.965], [8.746, 3.499, 11.28], [3.179, 6.719, 12.85], [9.948, 10.167, 6.039], [8.339, 5.241, 7.374], [8.464, 3.611, 5.356], [7.313, 1.695, 8.899], [1.175, 9.409, 8.821], [3.484, 7.26, 11.316], [4.256, 1.928, 11.624], [4.161, 2.634, 6.541], [5.199, 0.071, 7.69], [8.218, 5.172, 5.756], [0.951, 0.298, 6.036], [2.693, 2.35, 5.869], [10.4, 7.28, 5.756], [2.547, 5.174, 7.3], [3.906, 0.121, 8.668], [2.766, 5.169, 12.535], [8.208, 7.57, 8.656], [5.4, 6.366, 7.222], [3.919, 6.022, 5.172], [6.625, 0.3, 8.397], [1.715, 1.569, 8.198], [2.195, 0.619, 10.548], [4.995, 1.237, 6.564], [9.597, 8.398, 8.387], [3.162, 4.442, 8.627], [3.12, 7.67, 7.1], [1.366, 6.71, 5.355], [5.862, 4.354, 9.824], [7.822, 2.308, 19.669], [1.525, 9.241, 23.527], [1.526, 5.744, 23.531], [2.481, 0.195, 17.544], [3.576, 3.931, 19.447], [1.523, 2.241, 23.527], [6.355, 9.321, 18.224], [-0.102, 5.797, 19.741], [3.612, 0.486, 19.415], [2.422, 4.138, 17.535], [-0.224, 2.257, 19.915], [5.067, 5.749, 19.865], [5.039, 2.246, 19.876], [3.93, 3.994, 21.518], [7.873, 9.192, 19.622], [9.179, 3.999, 21.516], [2.676, 7.492, 23.103], [5.055, 9.206, 19.808], [2.506, 5.684, 19.574], [9.183, 7.491, 21.518], [3.355, 5.897, 15.738], [2.672, 0.492, 23.1], [6.45, 0.494, 21.714], [1.115, 5.76, 18.074], [0.09, 9.242, 21.998], [5.34, 5.743, 22.002], [3.637, 7.46, 19.403], [8.935, 7.498, 19.405], [9.176, 0.498, 21.515], [1.205, 3.994, 21.713], [9.216, 9.246, 23.466], [9.214, 2.246, 23.467], [7.856, 5.735, 19.557], [9.218, 5.743, 23.473], [5.74, 2.378, 16.256], [0.375, 2.237, 15.616], [1.089, 9.263, 18.22], [9.068, 3.925, 19.39], [6.454, 3.995, 21.712], [-0.027, 0.521, 17.863], [5.02, 0.559, 17.968], [4.971, 7.34, 17.874], [3.926, 0.493, 21.517], [6.777, 5.743, 23.53], [3.967, 9.244, 23.475], [9.059, 9.443, 15.447], [6.379, 2.236, 18.245], [7.921, 0.494, 23.099], [2.198, 7.516, 17.876], [3.967, 5.741, 23.471], [7.926, 7.492, 23.101], [1.21, 7.493, 21.711], [2.672, 3.991, 23.101], [6.774, 2.245, 23.528], [6.457, 7.492, 21.713], [5.336, 2.244, 22.001], [6.776, 9.242, 23.528], [9.06, 0.582, 19.377], [4.981, 3.996, 18.018], [5.338, 9.242, 22.002], [8.366, 1.684, 15.654], [-0.129, 9.253, 19.855], [0.087, 2.244, 21.998], [7.658, 3.953, 17.73], [7.924, 3.994, 23.101], [1.201, 0.493, 21.711], [1.519, 2.12, 17.283], [0.089, 5.744, 22.002], [2.517, 2.196, 19.253], [6.325, 5.667, 18.188], [3.932, 7.499, 21.52], [3.964, 2.243, 23.47], [10.169, 7.683, 17.763], [9.733, 5.953, 15.772], [4.406, 0.431, 15.885], [3.145, 2.184, 16.016], [5.679, 9.244, 16.309], [6.984, 7.311, 14.857], [9.225, 3.852, 15.888], [6.762, 5.772, 13.33], [2.521, 9.261, 19.684], [4.95, 7.369, 15.649], [0.414, 4.781, 11.817], [4.126, 4.143, 16.025], [7.521, 7.483, 17.702], [9.051, 1.261, 12.889], [7.694, 3.981, 14.307], [6.803, 2.164, 14.585], [9.847, 0.618, 14.762], [3.492, 9.164, 15.08], [5.428, 0.703, 14.278], [5.021, 3.503, 13.816], [-0.072, 3.96, 17.829], [7.506, 0.511, 17.983], [8.676, 7.588, 15.939]]}, "run_times": ["melt and quench of 2 cells with the learned potential PET-MAD, 64 runs (167 atoms): 2,131 to 6,857 s each on 4 vCPUs (AMD EPYC, Intel Xeon).", "r²SCAN relaxation, 127 runs (167 atoms): 118 to 1,053 s each on 16 vCPUs (AMD EPYC, Intel Xeon).", "HSE06 single point, 4 runs (167 atoms): 379 to 1,100 s each on 16 vCPUs (AMD EPYC)."]}